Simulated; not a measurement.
{"formula": "LaFe2Al8", "space_group": "Pbam", "property": "electric field gradients and quadrupole couplings", "method": {"name": "r²SCAN", "program": "dft", "known_error": "In our tests on 74 crystals, none a known magnet or with a U, 83 quadrupole couplings lay typically 10% from the measured ones, but small ones can be far off, and in four salts with nearly degenerate d orbitals Fe's Mössbauer splittings were mostly 1.6 to 3 times too large."}, "notes": ["The gradients are for atoms at rest. Vzz is the tensor's principal value of largest size. A coupling is the size of eQVzz/h, for the isotope's tabulated quadrupole moment Q (Stone, IAEA, INDC(NDS)-0833, 2021). A site's number counts its element's sites in the structure's order.", "The gradients are those of the magnetic state, whose order, uneven filling of the orbitals or slight distortion can give a site a gradient or an asymmetry that the structure's symmetry forbids. Where it makes a site's atoms differ, the largest is given. An NQR line leaves out the hyperfine field of that order, which would split it.", "The remaining notes are on the crystal's structure and ground state.", "r²SCAN can give a metal moments that are too large, or that the real one lacks, and can choose the wrong order."], "caution": "Some of these results are doubtful; see the notes after them.", "structure": {"cell": {"a": 12.528, "b": 14.334, "c": 4.068}, "sites": [["La", "4g", 0.1599, 0.1812, 0], ["Fe", "4g", 0.0314, 0.5868, 0], ["Fe", "4g", 0.1478, 0.9014, 0], ["Al", "2a", 0, 0, 0], ["Al", "2d", 0, 0.5, 0.5], ["Al", "4g", 0.0929, 0.7451, 0], ["Al", "4g", 0.1679, 0.4532, 0], ["Al", "4h", 0.0272, 0.8678, 0.5], ["Al", "4h", 0.0479, 0.3215, 0.5], ["Al", "4h", 0.1578, 0.6199, 0.5], ["Al", "4h", 0.1676, 0.0056, 0.5], ["Al", "4h", 0.2325, 0.828, 0.5]], "relaxed_in": "r²SCAN", "starting_structure": "a calculated one from the Materials Project"}, "values": {"sites": {"La": {"Vzz_1e21_V_per_m2": -8.67, "asymmetry": 0.43, "isotope": "139La", "quadrupole_coupling_size_MHz": 43.2, "highest_NQR_line_MHz": 9.08}, "Fe1": {"Vzz_1e21_V_per_m2": -1.73, "asymmetry": 0.35}, "Fe2": {"Vzz_1e21_V_per_m2": -3.7, "asymmetry": 0.17}, "Al1": {"Vzz_1e21_V_per_m2": -4.88, "asymmetry": 0.04, "Vzz_axis": "towards a neighbouring Fe", "isotope": "27Al", "quadrupole_coupling_size_MHz": 17.3, "highest_NQR_line_MHz": 5.19}, "Al2": {"Vzz_1e21_V_per_m2": 4.76, "asymmetry": 0.6, "Vzz_axis": "at 89° to its shortest bond (to Fe)", "isotope": "27Al", "quadrupole_coupling_size_MHz": 16.9, "highest_NQR_line_MHz": 4.77}, "Al3": {"Vzz_1e21_V_per_m2": -4.27, "asymmetry": 0.08, "Vzz_axis": "towards a neighbouring Fe", "isotope": "27Al", "quadrupole_coupling_size_MHz": 15.1, "highest_NQR_line_MHz": 4.53}, "Al4": {"Vzz_1e21_V_per_m2": -4.84, "asymmetry": 0.15, "Vzz_axis": "towards a neighbouring Fe", "isotope": "27Al", "quadrupole_coupling_size_MHz": 17.1, "highest_NQR_line_MHz": 5.12}, "Al5": {"Vzz_1e21_V_per_m2": 2.03, "asymmetry": 0.36, "Vzz_axis": "at 89° to its shortest bond (to Fe)", "isotope": "27Al", "quadrupole_coupling_size_MHz": 7.2, "highest_NQR_line_MHz": 2.11}, "Al6": {"Vzz_1e21_V_per_m2": 1.24, "asymmetry": 0.56, "Vzz_axis": "at 89° to its shortest bond (to Fe)", "isotope": "27Al", "quadrupole_coupling_size_MHz": 4.39, "highest_NQR_line_MHz": 1.25}, "Al7": {"Vzz_1e21_V_per_m2": 1.61, "asymmetry": 0.47, "Vzz_axis": "at 58° to its shortest bond (to Al)", "isotope": "27Al", "quadrupole_coupling_size_MHz": 5.7, "highest_NQR_line_MHz": 1.64}, "Al8": {"Vzz_1e21_V_per_m2": 2.52, "asymmetry": 0.11, "Vzz_axis": "at 86° to its shortest bond (to Fe)", "isotope": "27Al", "quadrupole_coupling_size_MHz": 8.92, "highest_NQR_line_MHz": 2.67}, "Al9": {"Vzz_1e21_V_per_m2": 2.99, "asymmetry": 0.05, "Vzz_axis": "at 85° to its shortest bond (to Fe)", "isotope": "27Al", "quadrupole_coupling_size_MHz": 10.6, "highest_NQR_line_MHz": 3.17}}}, "ground_state": {"method": "r²SCAN", "program": "dft", "energy_above_hull_meV_per_atom": 0, "magnetic_order": "antiferromagnetic"}, "notes_on_the_results": {"notes": ["By Löwdin's projections, Al1's p orbital along the axis of Vzz holds 0.85 electrons, and the two across it 0.66 each on average; Al2's p orbital along the axis of Vzz holds 0.63 electrons, and the two across it 0.85 each on average; Al4's p orbital along the axis of Vzz holds 0.85 electrons, and the two across it 0.60 each on average. These counts move charge from anions to cations, so they compare only between sites with like neighbours, and to about 0.03 electron. In our tests such counts followed large changes of a gradient, but not always those of about 10%.", "At La, Fe1 and Fe2, a coarser mesh of k-points may change the gradient by up to a quarter, or by 0.04 × 10²¹ V/m² where it is small."]}, "run_times": {"this_property": ["r²SCAN single point with electric field gradients, 2 runs (88 atoms, spin-polarised): 6.5 min (54 k-points) and 13 min (64 k-points) on 16 vCPUs (AMD EPYC).", "r²SCAN single point (88 atoms, 72 k-points, spin-polarised): 11 min on 16 vCPUs (AMD EPYC).", "Together these used 8.1 vCPU-hours."]}}